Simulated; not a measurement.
{"formula": "V4Pt2CN", "space_group": "P-3m1", "property": "Bader charges", "method": {"name": "r²SCAN, with Bader's analysis of the density", "program": "our DFT code", "known_error": "In our tests on over 100 crystals, our DFT code's and VASP's mean charges of an element differed by 0.01 e in the median, and by about 0.3 e at most, in perchlorates, where our DFT code's match a calculation with all the electrons."}, "notes": ["A Bader charge is not an oxidation state: in a salt it's usually smaller, and in an alloy it also counts how the atoms share the space.", "Our own script averages the atoms' charges, and gives any maximum of the density on a bond between two like atoms of a non-metal or metalloid to those atoms.", "Electrons between the atoms, as in an electride, count as an atom's unless the density has a maximum there.", "The values leave out spin–orbit coupling."], "caution": "The crystal's structure or ground state is in some doubt; see the notes after the results.", "values": {"mean_charges_e": {"V": 1.38, "Pt": -1.0, "C": -1.78, "N": -1.75}, "mean_basin_volumes_Å3": {"V": 8.6, "Pt": 19.6, "C": 10.2, "N": 9.4}}, "structure": {"cell": {"a": 2.88, "c": 12.966}, "sites": [["V", "2d", "1/3", "2/3", 0.0852], ["V", "2d", "1/3", "2/3", 0.4175], ["Pt", "2d", "1/3", "2/3", 0.7485], ["C", "1a", 0, 0, 0], ["N", "1b", 0, 0, 0.5]], "relaxed_in": "r²SCAN", "starting_structure": "a calculated one, made by putting other elements into a structure from the Materials Project or the Crystallography Open Database and relaxing it with the learned potential PET-OMat"}, "ground_state": {"method": "r²SCAN", "program": "our DFT code", "energy_above_hull_meV_per_atom": 46, "magnetic_order": "antiferromagnetic", "kind_of_order_is_decided_in_this_method": false}, "notes_on_the_results": {"notes": ["The remaining notes are on the crystal's structure and ground state.", "The magnetic order is undecided, since the lowest states are too close to rank with confidence. DFT often gives a metal weak moments that the real one lacks, so this one's may not be real."]}, "run_times": {"this_property": ["Our DFT code, r²SCAN single point with Bader charges (8 atoms, 972 k-points, spin-polarised): 2.2 min on 4 vCPUs (AMD EPYC)."]}}